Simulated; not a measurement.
{"formula": "Al2Mo3O12", "space_group": "Pbcn", "property": "point defect", "of": {"defect": "Mn on Mo's site", "site": ["Mo", "8d", 0.1452, 0.1019, 0.3799]}, "method": {"name": "DD-RSH-CAM supercell at one k-point, with the atoms held where r²SCAN left them after a search in PBEsol, and corrected for its size", "program": "VASP 6.6.1, with our DFT code for the band gap and the permittivities, and pydefect 0.10.1 for the correction", "known_error": "Only four levels of V to Ni in semiconductors were checked, which were 0.5 eV from measured ones on average and up to 1.2."}, "notes": ["Only the nearest neighbours are listed, so longer bonds may be left out.", "The remaining notes are on the crystal's structure and ground state.", "In a wide-gap oxide of Ti, V, Nb, Ta, Mo or W, the gap in r²SCAN is typically 0 to 15% below the measured edge of absorption, by our tests."], "caution": "Some of these results are doubtful; see the notes after them.", "structure": {"cell": {"a": 12.541, "b": 9.048, "c": 9.13}, "sites": [["Al", "8d", 0.1195, 0.2502, 0.0356], ["Mo", "4c", 0, 0.5242, 0.25], ["Mo", "8d", 0.1452, 0.1019, 0.3799], ["O", "8d", 0.0208, 0.1796, 0.4239], ["O", "8d", 0.0628, 0.3652, 0.8825], ["O", "8d", 0.0965, 0.4102, 0.1667], ["O", "8d", 0.1401, 0.0906, 0.9069], ["O", "8d", 0.1722, 0.1365, 0.1935], ["O", "8d", 0.2439, 0.1802, 0.4929]], "relaxed_in": "r²SCAN", "starting_structure": "a calculated one from the Materials Project"}, "values": {"host_band_gap_eV": 7.47, "stable_charges": null, "transition_levels": [{"charges": "+1/0", "above_valence_band_eV": null, "below_conduction_band_eV": null}, {"charges": "0/-1", "above_valence_band_eV": null, "below_conduction_band_eV": null}, {"charges": "-1/-2", "above_valence_band_eV": null, "below_conduction_band_eV": null}]}, "ground_state": {"method": "r²SCAN", "program": "our DFT code", "energy_above_hull_meV_per_atom": 0, "magnetic_order": "none"}, "notes_on_the_results": {"notes": ["Charges from +1 to −3 were calculated, in a supercell of 68 atoms whose images lie 9.0 Å apart. There, at one mean-value k-point, away from Γ, VASP relaxed 22 defect structures with PBEsol, and then, with r²SCAN, the best at each charge that the defect held. A relaxation stops, often at its first step in the second functional, once it is predicted to gain under 4 meV more in the first or 8 meV in the second, and that gain is counted. One that runs out of steps may have up to 50 meV left. The size correction (after Kumagai and Oba) uses a static permittivity of 6.3 to 6.7 by axis. Of two sites it is on the one that is lowest at a charge of +1, by 0.07 eV in PBEsol. Its other charges were started only there, and on another site its levels may differ.", "VASP then ran DD-RSH-CAM on five of the defect's structures and on the perfect cell, with the atoms held. Those are the states that were stable in r²SCAN or might become so, and the hybrid hasn't tested any other charge. The valence-band top is the perfect cell's highest level, moved by r²SCAN's step from its k-point to the true top, and the gap of 7.5 eV is DD-RSH-CAM's by our DFT code. DD-RSH-CAM's share of exact exchange falls from 100% at short range to 33% at long range, which is the inverse of the crystal's electronic permittivity, and is half way between at 0.4 Å. Where a band edge is made of d levels whose shell isn't full, DD-RSH-CAM's gap can be far too wide: by 1 to 3 eV in the monoxides from MnO to NiO (Liu et al., 2020, J. Phys.: Condens. Matter 32, 015502). In our tests it is 0.7 eV too wide in TiO₂, whose shell is empty, and in LiCoO₂, whose cobalt has no moment, it is 6.5 eV where HSE06 gives 4.2.", "As the Fermi level rises through the gap, the defect's charge seems to go from +1 to 0, then −1, then −2. (+1/0) isn't settled, and came out 0.25 eV above the valence-band top and 7.23 eV below the conduction-band bottom. (0/−1) isn't settled, and came out 3.38 eV above the valence-band top and 4.09 eV below the conduction-band bottom. (−1/−2) isn't settled, and came out 5.15 eV above the valence-band top and 2.32 eV below the conduction-band bottom.", "Counting from the valence-band top, the study from r²SCAN's energies, in HSE06's gap of 5.3 eV, has (+1/0) at 1.94 eV; (0/−1) at 3.00 eV; (−1/−2) at 5.24 eV. That puts (+1/0) 3.34 eV, (0/−1) 2.28 eV and (−1/−2) 0.04 eV below HSE06's conduction-band bottom.", "At a charge of +1, it has 4 O at 1.61 Å, where Mo had 4 O at 1.76 Å. At a charge of 0, with one unpaired electron and 61% of the atoms' spin on one Mn, it has 4 O at 1.65 Å, where Mo had 4 O at 1.76 Å. At a charge of −1, with two unpaired electrons and 81% of the atoms' spin on one Mn, it has 4 O at 1.69 Å, where Mo had 4 O at 1.76 Å. At a charge of −2, with three unpaired electrons and 93% of the atoms' spin on one Mn, it has 4 O at 1.74 to 1.77 Å, where Mo had 4 O at 1.76 Å.", "At a charge of 0, DD-RSH-CAM leaves a force of 3.9 eV/Å, net of any in the perfect cell, on an atom, so that state might gain up to some tenths of an eV by relaxing.", "Where Mn has a partly filled d or f shell, its levels are less sure, since its structures and spins are r²SCAN's, and a hybrid too can misplace such a shell. At a charge of 0 the host's own atoms have taken moments in the hybrid, which the runs without spin lack. That can make it far too stable, so these levels and energies can't be trusted."]}, "run_times": {"this_property": ["Our DFT code, r²SCAN DFPT permittivity and Born charges with their ground state (68 atoms, 8 k-points, further k-points of its own for the field's response): 70 s on 16 vCPUs (AMD EPYC).", "Our DFT code, RPA@r²SCAN dielectric matrix at one q-point with its ground state (68 atoms, 1 k-point, 4,322 empty bands, 100 eV screening cutoff): 6.1 min on 16 vCPUs (AMD EPYC).", "Our DFT code, DD-RSH-CAM single point (68 atoms, 4 k-points): 4.2 min on 32 vCPUs (AMD EPYC).", "Our DFT code, DD-RSH-CAM's screened stand-in single point with band energies (68 atoms, 4 k-points, bands at 2 k-points): 6.2 min on 32 vCPUs (AMD EPYC).", "Our DFT code, r²SCAN single point (68 atoms, 8 k-points): 30 s on 4 vCPUs (Intel Xeon).", "Our DFT code, HSE06 single point with band energies (68 atoms, 4 k-points, bands at 2 k-points): 4.0 min on 32 vCPUs (AMD EPYC).", "Our DFT code, r²SCAN single point with band energies (68 atoms, 24 k-points, bands at 4 k-points): 24 s on 16 vCPUs (AMD EPYC).", "Our DFT code, r²SCAN DFPT Γ-point phonons, permittivity and Born charges with their ground state (68 atoms, 8 k-points, further k-points of its own for the field's response): 5.5 min on 16 vCPUs (AMD EPYC).", "pydefect, finite-size charge corrections, 27 runs: 2 to 8 s each on 4 vCPUs, summing to 70 s.", "Its runs, timed or not, include those on the perfect crystal, and the semilocal search for the defect's structures."]}}